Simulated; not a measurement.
{"formula": "K2SrZrTe4", "space_group": "P2/m", "property": "band gap", "method": {"name": "HSE06, without phonons or spin–orbit coupling, but for the values that name the coupling", "program": "dft", "known_error": "In our tests on 27 semiconductors to which it gave under 1 eV, HSE06 missed the measured gap by 0.2 eV on average."}, "notes": ["The change that spin–orbit coupling makes to the gap is from HSE06 made self-consistent with it.", "In our tests on 16 gaps under 4 eV, HSE06 with the coupling was 0.2 eV narrower than measured on average, and it can be 1 eV narrower in an ionic crystal.", "The remaining notes are on the crystal's structure and ground state.", "The ground state's two gaps alone don't show whether spin–orbit coupling has inverted the bands."], "structure": {"cell": {"a": 7.933, "b": 4.433, "c": 8.44, "beta": 106.98}, "sites": [["K", "1a", 0, 0, 0], ["K", "1e", 0.5, 0.5, 0], ["Sr", "1f", 0, 0.5, 0.5], ["Zr", "1g", 0.5, 0, 0.5], ["Te", "2m", 0.2705, 0, 0.7144], ["Te", "2n", 0.2902, 0.5, 0.2953]], "relaxed_in": "r²SCAN+rVV10", "starting_structure": "a calculated one from the Alexandria database"}, "values": {"band_gap_eV": 0.85, "gap_type": "direct", "valence_top_at": "Γ", "conduction_bottom_at": "Γ", "least_direct_gap_eV": 0.85, "band_gap_with_spin_orbit_eV": 0.64, "least_direct_gap_with_spin_orbit_eV": 0.64}, "ground_state": {"method": "r²SCAN+rVV10", "program": "dft", "energy_above_hull_meV_per_atom": 28, "band_gap_eV": 0.48, "band_gap_with_spin_orbit_eV": 0.31, "magnetic_order": "none"}, "run_times": {"this_property": ["HSE06 single point with band energies, 3 runs (8 atoms): from 10 s (18 k-points, bands at 5 k-points) to 25 s (45 k-points, bands at 5 k-points) on 16 vCPUs (Intel Xeon), summing to 53 s.", "HSE06+SOC single point (8 atoms, 45 k-points): 2.8 min on 16 vCPUs (Intel Xeon).", "Together these used 59 vCPU-minutes."]}}